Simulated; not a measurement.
{"property": "XPS core-level shifts at a defect", "host": "β-Ga₂O₃", "formula": "Ga2O3", "space_group": "C2/m", "defect": "Ge on a site of Ga next to a vacancy of Ga", "symbol": "Ge_Ga–v_Ga(-2)", "charge": -2, "series": ["Core-level shifts of Ge in β-Ga₂O₃", "Core-level shifts of the host's atoms around a guest on a site of Ga next to a vacancy of Ga in β-Ga₂O₃"], "method": "Every value is calculated by DFT, and not measured, in the plane-wave PAW program VASP 6.6.1. The cell has 170 sites, on a lattice from r²SCAN in our DFT code, with one mean-value k-point, a cutoff of 410 eV, a finer grid for the density than usual and the PAW files Ga_d_GW, Ge_d_GW and O. The start is the lowest state of this charge in an earlier search of many sites, shapes and spins, in r²SCAN and HSE06. Its relaxation is in the meta-GGA r²SCAN, as a closed shell. That state's bonds, charges and core levels are used to choose at most three atoms, within 5.5 Å of the defect. On that structure, r²SCAN, the screened hybrid HSE06 and the GGA PBEsol give each one's binding energy as the difference of two total energies (ΔSCF), without and with a whole core hole. Its electron leaves the cell, the valence electrons relax, and the atoms and the other core electrons are held. The hole has no spin, and there is no spin–orbit coupling. Such an energy holds a constant of the PAW file, so only its shift is given, from a reference in the same supercell. Our own code aligns each cell with the perfect one by its far atoms' core levels, and takes out the potential of a charged defect's images, as Kumagai and Oba's point charges (Phys. Rev. B 89, 195205) in the crystal's calculated static permittivity. Bader charges are from critic2, with the smooth valence density summed in the whole density's basins, so they can differ from all-electron ones. The warm-ups start from neutral atoms' density, which in a charged cell draws a harmless warning from VASP's mixer (BRMIX).", "definitions": "A positive shift is to a higher binding energy. It's that between two peaks of one sample, with one Fermi level, in the limit of few defects. A defect that moves the Fermi level also moves all the peaks together, which isn't counted. A charged defect's own potential is counted, with no screening by free carriers or by a nearby defect of the other sign. The initial-state part is from the Kohn–Sham core level in the ground state, and the screening part is the rest, which is negative where the electrons screen the hole better than at the reference. The final state is the one that an SCF with a closed shell reached, and there are no satellites, widths or intensities. Few atoms lie beside a dilute defect, so a shift doesn't show that its peak could be seen. A small v is a vacancy.", "lab_check": "This method missed its lab check, whose mark was a mean miss of 25%. On 36 shifts of a host's atom with one or two known bonds changed, r²SCAN's mean miss was 0.63 eV, or 56% of the measured shifts' mean size (59% in HSE06 and 52% in PBEsol). Of the 34 that were measured at 0.3 eV or more, it gave 33 the right sign and 1 almost no shift, but it gave the smaller shift of Si–H in silicon the wrong sign. All are lines of O, C, Si, Ge or As, so no metal's line was checked, and none was measured at a lone defect in a bulk crystal. They are of the same bond at a surface, at an interface or in a film, where its strain, screening and charge differ. Our shift was too large in 13 of the 14 where our defect was charged (mostly O–H), and too small in 15 of the 22 where it was neutral. On 6 shifts between two forms of a guest, mostly in heavily doped or implanted samples, r²SCAN's mean miss was 2.55 eV (89%), with every sign right. Most of that miss is from two shifts in SiO₂ between forms of opposite charge, which it made about 2.5 times too large.", "known_error": "In our tests in r²SCAN, a cell about twice as large moved 35 shifts at 16 charged defects by a mean 0.02 eV (1.5% of their mean size) and at most 0.08, and 12 shifts at 6 neutral ones by a mean 0.04 eV (6%) and at most 0.15, at a deep defect in silicon. A cutoff of 600 eV with harder PAW files for the light elements moved 20 shifts by a mean 0.01 eV (0.7%). Like atoms' core levels in the perfect cells differ by up to 0.04 eV, and mostly by under 0.01, so a shift of under 0.1 eV means little. Searching 61 defects again, with three times the random moves, found a lower state at 7 of their 183 stable charges (4%).", "lines": [{"line": "Ge 2p", "atom": "Ge1", "which": "the defect's own Ge", "neighbours_in_r²SCAN": "6 O at 1.85 to 1.94 Å", "Bader_charge_in_r²SCAN_e": 2.51, "against": "the line of Ge_Ga(+1) in the same crystal", "shift_eV": {"r²SCAN": -1.85, "HSE06": -1.89, "PBEsol": -1.82}, "agreement_between_methods": "The three methods agree on the sign. They span 0.07 eV, or 4% of their mean size.", "parts_in_r²SCAN_eV": {"initial_state": -1.85, "screening": 0.0}, "alignment_and_images_included_in_r²SCAN_eV": -0.98, "reference_sites_in_r²SCAN": [{"neighbours": "4 O at 1.76 to 1.78 Å", "Bader_charge_e": 2.44}]}, {"line": "O 1s", "atom": "O4", "which": "the O whose bonds the defect changes most, or one of several such, which is on or near a site of its own, 1.8 Å from the nearest part of the defect", "neighbours_in_r²SCAN": "2 Ga at 1.84 to 1.93 Å and 1 Ge at 1.94 Å", "Bader_charge_in_r²SCAN_e": -1.29, "against": "the line of O on the same kind of site in the perfect crystal", "shift_eV": {"r²SCAN": -1.01, "HSE06": -1.03, "PBEsol": -0.99}, "shift_from_the_mean_line_of_all_its_sites_eV": {"r²SCAN": -0.89, "HSE06": -0.9, "PBEsol": -0.88}, "agreement_between_methods": "The three methods agree on the sign. They span 0.04 eV, or 4% of their mean size.", "parts_in_r²SCAN_eV": {"initial_state": -0.92, "screening": -0.09}, "alignment_and_images_included_in_r²SCAN_eV": -0.68, "reference_sites_in_r²SCAN": [{"share": 0.33, "neighbours": "4 Ga at 1.87 to 2.08 Å", "Bader_charge_e": -1.31, "shift_from_the_mean_eV": 0.1}, {"is_this_atom's": true, "share": 0.33, "neighbours": "3 Ga at 1.84 to 1.94 Å", "Bader_charge_e": -1.3, "shift_from_the_mean_eV": 0.12}, {"share": 0.33, "neighbours": "3 Ga at 1.84 to 1.94 Å", "Bader_charge_e": -1.3, "shift_from_the_mean_eV": -0.22}]}, {"line": "O 1s", "atom": "O9", "which": "of the O at and around the defect, the one with the largest initial-state shift, which is on or near a site of its own, 2.0 Å from the nearest part of the defect", "neighbours_in_r²SCAN": "3 Ga at 1.89 to 1.94 Å", "Bader_charge_in_r²SCAN_e": -1.27, "against": "the line of O on the same kind of site in the perfect crystal", "shift_eV": {"r²SCAN": -1.93, "HSE06": -1.96, "PBEsol": -1.85}, "shift_from_the_mean_line_of_all_its_sites_eV": {"r²SCAN": -1.83, "HSE06": -1.86, "PBEsol": -1.74}, "agreement_between_methods": "The three methods agree on the sign. They span 0.11 eV, or 6% of their mean size.", "parts_in_r²SCAN_eV": {"initial_state": -2.02, "screening": 0.09}, "alignment_and_images_included_in_r²SCAN_eV": -0.65, "reference_sites_in_r²SCAN": [{"is_this_atom's": true, "share": 0.33, "neighbours": "4 Ga at 1.87 to 2.08 Å", "Bader_charge_e": -1.31, "shift_from_the_mean_eV": 0.1}, {"share": 0.33, "neighbours": "3 Ga at 1.84 to 1.94 Å", "Bader_charge_e": -1.3, "shift_from_the_mean_eV": 0.12}, {"share": 0.33, "neighbours": "3 Ga at 1.84 to 1.94 Å", "Bader_charge_e": -1.3, "shift_from_the_mean_eV": -0.22}]}], "structure_in_r²SCAN": {"shape": "One Ge lies between the sites, with 6 O at 1.85 to 1.94 Å. A 4-fold site of Ga is empty, 1.81 Å from the Ge. A 4-fold site of Ga is empty, 1.81 Å from the Ge. The two empty sites are 3.62 Å apart. The empty site of Ga is of kind 1 of 2, which has 4 O at 1.84 to 1.87 Å in the perfect crystal. The empty site of Ga is of kind 1 of 2, which has 4 O at 1.84 to 1.87 Å in the perfect crystal.", "largest_force_eV_per_Å": 0.02, "triplet_above_the_closed_shell_at_this_structure_and_k_point_eV": 3.46, "nearest_and_most_shifted_atoms": {"columns": "atom, x, y and z (Å from the defect's middle), Bader charge (e), and initial-state shift (eV; Ga 2p, Ge 2p and O 1s) from its own site in the perfect crystal, or for one of the defect's own atoms from its reference", "rows": ["Ge1 -0.001 0.000 0.000 +2.51 -1.85", "O2 -0.304 -1.390 1.315 -1.29 -0.91", "O3 0.303 1.390 -1.314 -1.29 -0.92", "O4 -0.300 1.395 1.312 -1.29 -0.92", "O5 0.300 -1.394 -1.313 -1.29 -0.92", "O6 1.740 -0.005 0.637 -1.28 -0.85", "O7 -1.741 0.004 -0.638 -1.28 -0.85", "O8 -2.808 -0.004 2.568 -1.27 -2.02", "O9 2.810 0.004 -2.568 -1.27 -2.02", "Ga10 1.553 1.521 1.836 +1.97 -0.62", "Ga11 -1.553 -1.524 -1.835 +1.97 -0.62", "Ga12 1.402 2.849 -1.126 +1.91 -0.57", "Ga13 1.547 -1.531 1.839 +1.97 -0.62", "Ga14 -1.547 1.531 -1.840 +1.97 -0.62", "Ga15 -1.399 -2.851 1.125 +1.91 -0.56", "Ga16 1.397 -2.855 -1.128 +1.91 -0.55", "Ga17 -2.909 1.455 3.823 +1.98 -0.88", "Ga18 2.910 -1.454 -3.824 +1.98 -0.88"]}, "references": {"Ge_Ga(+1)": "One Ge lies on a 4-fold site of Ga, with 4 O at 1.76 to 1.78 Å. The site of Ga that holds Ge is of kind 1 of 2, which has 4 O at 1.84 to 1.87 Å in the perfect crystal."}, "primitive_cell_Å": ["0.0000 3.0398 0.0000", "-1.3888 0.0000 5.6410", "6.1283 -1.5199 0.0022"], "supercell_matrix": [[-2, -2, -1], [-4, 1, 0], [1, -1, -2]], "nearest_image_Å": 12.6}, "run_times": ["r²SCAN relaxation in VASP, with core levels and a triplet's single point, 2 runs (169 to 170 atoms): 1,577 to 1,787 s each on 16 vCPUs (AMD EPYC, Intel Xeon).", "r²SCAN relaxation of the perfect cell in VASP, with core levels (170 atoms): 1,010 s on 16 vCPUs (AMD EPYC).", "r²SCAN single point in VASP, and its Bader charges in critic2, 3 runs (169 to 170 atoms): 582 to 614 s each on 16 vCPUs (AMD EPYC).", "r²SCAN single points without a core hole and with each, in VASP, from a semilocal warm-up, 3 runs (169 to 170 atoms): 808 to 1,587 s each on 16 vCPUs (AMD EPYC).", "HSE06 single point without a core hole, in VASP, from a semilocal warm-up, 3 runs (169 to 170 atoms): 2,263 to 2,645 s each on 16 vCPUs (AMD EPYC).", "HSE06 single point with a core hole, in VASP, from a semilocal warm-up, 7 runs (169 to 170 atoms): 2,292 to 3,706 s each on 16 vCPUs (AMD EPYC, Intel Xeon).", "PBEsol single points without a core hole and with each, in VASP, from a semilocal warm-up, 3 runs (169 to 170 atoms): 600 to 1,262 s each on 16 vCPUs (AMD EPYC).", "PBEsol single point without a core hole, in VASP, from a semilocal warm-up (170 atoms): 371 s on 16 vCPUs (AMD EPYC)."]}